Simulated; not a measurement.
{"material": "amorphous Si₀.₉Ge₀.₁O₂ on Si", "family": "amorphous insulators on silicon, germanium and other cubic channels", "design": {"channel": "Si", "host": "Si", "guest": "Ge", "share": 0.1, "nitrogen": 0}, "what": "one periodic stack of amorphous Si₀.₉Ge₀.₁O₂ and Si(001), with two interfaces", "formula": "Ge4O100Si126", "method": "A stack is periodic, with two abrupt interfaces on Si(001), and has no native oxide, interlayer, hydrogen or fixed charge. The insulator has just enough extra anions to take the electrons of the faces' cut bonds. The insulator was melted and quenched between the faces by the learned potential PET-MAD, with every mass set to 25 u, under restraints that keep the channel whole, its back bonds free of anions, the anions apart and the film unpolarised. Then r²SCAN relaxed it for up to about eight steps at one k-point, with the channel's inner planes held, and lined up the two sides by the potentials at their atoms. The insulator's edges are medians over 6 cells of the glass alone, which PET-MAD quenched and r²SCAN relaxed. They are from PBE0 with 1/ε∞ of exact exchange, in one snapshot of PET-MAD's zero-point and 300 K vibrations. The channel's edges are HSE06's at r²SCAN's lattice, with the valence edge raised as spin–orbit coupling raises r²SCAN's. The code is our DFT code, but for the channel's lattice and spin–orbit shift and the glass's ε∞, which are VASP's.", "check_against_measurements": {"summary": "This method failed its check, against internal photoemission from one group on 12 channels and photoemission from seven groups on silicon. Between channels, a change in the insulator's conduction edge over the channel's valence edge was 0.68 eV off (root mean square), where 0.5 was allowed and predicting no change gives 0.70. A change of insulator was 0.69 eV off for electrons, against 0.64, and 0.87 for holes, against 0.92. Without silica, both were about twice as far off as predicting no change. Against internal photoemission, the conduction edges of insulators other than silica lay 0.5 eV too low on silicon, on average, and 0.5 eV too high on germanium. Barriers for holes were 0.7 eV too high on average, and Al₂O₃'s and HfO₂'s on silicon 0.9 to 2.3 eV too high. Nine of the alloy channels weren't compared, SiGe among them. The channel's gap, which the barrier for electrons subtracts, is unchecked, as are the density, the permittivity and the bonds.", "properties": {}}, "caveats": ["The potential feels no long-range field, and it sets where the ions near the interface end up, and so the interface's dipole. Melting eight pairs again in r²SCAN moved their mean barriers by up to 0.7 eV, and the standard errors leave that out.", "A stack has a gap if r²SCAN gives it over 0.3 eV at its one k-point. The others are averaged in, and the mean is unsound if they are the majority.", "By our own rule, a cell is partly crystallised if its cations' strongest Bragg peak is over half a perfect crystal's. Glassy ones have 0.15 to 0.4 of it, and some lie between.", "The hybrid's gaps of these glasses can miss those of real films by about 2 eV either way. Silica's is 9.9 eV against a measured 8.9 (Afanas'ev and Stesmans, 2000)."], "against_photoemission": "This very pair wasn't compared. In the check's SiO₂ on Si, the insulator's conduction edge over the channel's valence edge is 0.11 eV below the median of 3 series of measurements (whose values span 0.2 eV), and the barrier for holes is 1.13 eV above the median of 5 series of measurements (whose values span 0.5 eV). This design may miss by another amount.", "this_stack": {"electron_barrier_ev": 2.206, "hole_barrier_ev": 5.921, "r2scan_gap_at_one_k_point_ev": 0.701}, "mean_of_all_stacks": {"electron_barrier_ev": null, "hole_barrier_ev": null, "percent_with_a_gap": 40.0}, "partly_crystallised": false, "strongest_bragg_peak_of_the_cations": 0.233, "mean_atom_of_the_channel_faces": {"bonds_to_insulator_anions": 2.125, "bonds_to_insulator_cations": 0.062, "bonds_along_the_face": 0.0, "share_with_under_four_bonds": 0.0}, "largest_force_left_ev_angstrom": 0.232, "quench_ps": 13.8, "structure_from_learned_potential": {"lattice_angstrom": [[10.88, 0.0, 0.0], [0.0, 10.88, 0.0], [0.0, 0.0, 32.387]], "sites_fractional": [["Si", 0.0316, 0.0337, 0.4123], ["Si", 0.244, 0.2306, 0.4172], ["Si", 0.0359, 0.5093, 0.4217], ["Si", 0.2152, 0.7408, 0.4267], ["Si", 0.5386, 0.0191, 0.4229], ["Si", 0.728, 0.2457, 0.4176], ["Si", 0.509, 0.539, 0.4156], ["Si", 0.7326, 0.7246, 0.4221], ["Si", 0.1345, 0.3728, 0.3766], ["Si", 0.3866, 0.1171, 0.3798], ["Si", 0.1302, 0.8754, 0.376], ["Si", 0.37, 0.6433, 0.3742], ["Si", 0.6182, 0.3855, 0.3773], ["Si", 0.8771, 0.1385, 0.3766], ["Si", 0.6353, 0.874, 0.3797], ["Si", 0.8808, 0.618, 0.3825], ["Si", 0.0035, 0.256, 0.3347], ["Si", 0.2565, 0.0003, 0.3359], ["Si", 0.998, 0.7486, 0.3373], ["Si", 0.2554, 0.5038, 0.3352], ["Si", 0.5002, 0.2512, 0.3364], ["Si", 0.7549, 0.0028, 0.3367], ["Si", 0.5049, 0.7578, 0.3355], ["Si", 0.754, 0.5015, 0.3369], ["Si", 0.125, 0.125, 0.2939], ["Si", 0.375, 0.375, 0.2939], ["Si", 0.125, 0.625, 0.2939], ["Si", 0.375, 0.875, 0.2939], ["Si", 0.625, 0.125, 0.2939], ["Si", 0.875, 0.375, 0.2939], ["Si", 0.625, 0.625, 0.2939], ["Si", 0.875, 0.875, 0.2939], ["Si", 0.0, 0.0, 0.2519], ["Si", 0.25, 0.25, 0.2519], ["Si", 0.0, 0.5, 0.2519], ["Si", 0.25, 0.75, 0.2519], ["Si", 0.5, 0.0, 0.2519], ["Si", 0.75, 0.25, 0.2519], ["Si", 0.5, 0.5, 0.2519], ["Si", 0.75, 0.75, 0.2519], ["Si", 0.125, 0.375, 0.21], ["Si", 0.375, 0.125, 0.21], ["Si", 0.125, 0.875, 0.21], ["Si", 0.375, 0.625, 0.21], ["Si", 0.625, 0.375, 0.21], ["Si", 0.875, 0.125, 0.21], ["Si", 0.625, 0.875, 0.21], ["Si", 0.875, 0.625, 0.21], ["Si", 0.0, 0.25, 0.168], ["Si", 0.25, 0.0, 0.168], ["Si", 0.0, 0.75, 0.168], ["Si", 0.25, 0.5, 0.168], ["Si", 0.5, 0.25, 0.168], ["Si", 0.75, 0.0, 0.168], ["Si", 0.5, 0.75, 0.168], ["Si", 0.75, 0.5, 0.168], ["Si", 0.125, 0.125, 0.126], ["Si", 0.375, 0.375, 0.126], ["Si", 0.125, 0.625, 0.126], ["Si", 0.375, 0.875, 0.126], ["Si", 0.625, 0.125, 0.126], ["Si", 0.875, 0.375, 0.126], ["Si", 0.625, 0.625, 0.126], ["Si", 0.875, 0.875, 0.126], ["Si", 0.9982, 0.9998, 0.0823], ["Si", 0.2483, 0.2534, 0.0818], ["Si", 0.999, 0.4969, 0.0825], ["Si", 0.2518, 0.7505, 0.0833], ["Si", 0.4942, 0.0035, 0.0828], ["Si", 0.7597, 0.2453, 0.0837], ["Si", 0.4972, 0.497, 0.0851], ["Si", 0.7493, 0.7567, 0.0831], ["Si", 0.1234, 0.3741, 0.0374], ["Si", 0.3708, 0.1287, 0.0383], ["Si", 0.1269, 0.8773, 0.041], ["Si", 0.3752, 0.6191, 0.0424], ["Si", 0.6359, 0.3804, 0.048], ["Si", 0.8818, 0.1251, 0.0364], ["Si", 0.6213, 0.8829, 0.0406], ["Si", 0.8753, 0.6284, 0.0422], ["Si", 0.0323, 0.2215, 0.9923], ["Si", 0.2345, 0.0111, 0.996], ["Si", 0.0223, 0.7333, 0.0008], ["Si", 0.2294, 0.5242, 0.9976], ["Si", 0.489, 0.2166, 0.9836], ["Si", 0.7064, 0.0506, 0.0006], ["Si", 0.5227, 0.7216, 0.0029], ["Si", 0.7281, 0.5188, 0.004], ["O", 0.3125, 0.897, 0.8257], ["Si", 0.3496, 0.4025, 0.4851], ["O", 0.0817, 0.2917, 0.8737], ["O", 0.7886, 0.7787, 0.4651], ["Si", 0.4351, 0.1746, 0.7383], ["O", 0.3052, 0.6071, 0.6806], ["Si", 0.8516, 0.4968, 0.924], ["Si", 0.3172, 0.7335, 0.6553], ["Si", 0.6373, 0.2406, 0.5777], ["O", 0.9712, 0.9865, 0.4547], ["O", 0.9249, 0.3034, 0.6174], ["O", 0.9771, 0.0546, 0.7722], ["O", 0.5089, 0.0416, 0.5514], ["O", 0.2328, 0.4795, 0.502], ["Si", 0.842, 0.0013, 0.7819], ["O", 0.3623, 0.8451, 0.6849], ["Si", 0.4253, 0.0755, 0.5901], ["O", 0.9925, 0.5585, 0.9246], ["O", 0.6912, 0.0101, 0.9522], ["Ge", 0.2732, 0.8013, 0.4989], ["O", 0.9673, 0.7837, 0.9563], ["O", 0.4936, 0.2126, 0.6015], ["O", 0.864, 0.8722, 0.8055], ["O", 0.979, 0.7606, 0.5978], ["Si", 0.4321, 0.3324, 0.6334], ["O", 0.3155, 0.3078, 0.8981], ["Si", 0.9312, 0.6955, 0.9177], ["Si", 0.7692, 0.0835, 0.8631], ["Si", 0.4933, 0.4476, 0.5616], ["O", 0.5992, 0.8398, 0.7745], ["O", 0.2387, 0.4017, 0.8259], ["Si", 0.6697, 0.8593, 0.7307], ["Si", 0.9361, 0.6546, 0.5662], ["O", 0.7485, 0.2818, 0.6795], ["Si", 0.8262, 0.8237, 0.8505], ["Si", 0.8038, 0.8215, 0.5128], ["O", 0.6271, 0.6208, 0.9899], ["O", 0.1339, 0.1146, 0.9808], ["O", 0.1237, 0.1712, 0.6816], ["O", 0.3497, 0.7539, 0.4526], ["O", 0.2929, 0.9437, 0.9553], ["O", 0.8134, 0.7015, 0.542], ["O", 0.5324, 0.3751, 0.6658], ["Si", 0.8298, 0.2175, 0.6442], ["O", 0.8351, 0.3507, 0.5411], ["O", 0.4834, 0.8153, 0.5313], ["Si", 0.5785, 0.0454, 0.9202], ["O", 0.8589, 0.3863, 0.8912], ["O", 0.0139, 0.4619, 0.4698], ["O", 0.886, 0.1538, 0.8817], ["O", 0.398, 0.437, 0.6004], ["O", 0.3166, 0.779, 0.8949], ["Si", 0.7845, 0.252, 0.5083], ["Ge", 0.4237, 0.7062, 0.5648], ["O", 0.6557, 0.2067, 0.5298], ["O", 0.4775, 0.7253, 0.8327], ["O", 0.0617, 0.9809, 0.629], ["O", 0.7716, 0.966, 0.739], ["O", 0.27, 0.4747, 0.9534], ["Ge", 0.0981, 0.9492, 0.7604], ["O", 0.6357, 0.1322, 0.4285], ["O", 0.7122, 0.7345, 0.8424], ["O", 0.517, 0.9739, 0.4705], ["Si", 0.388, 0.8564, 0.9295], ["O", 0.3099, 0.2543, 0.7313], ["O", 0.4316, 0.0833, 0.6984], ["O", 0.5196, 0.5869, 0.5501], ["O", 0.4192, 0.7203, 0.6178], ["O", 0.4195, 0.0932, 0.7794], ["O", 0.1353, 0.1326, 0.4279], ["Si", 0.7307, 0.6015, 0.7431], ["O", 0.0681, 0.5576, 0.7951], ["O", 0.7657, 0.3068, 0.4625], ["O", 0.4647, 0.3503, 0.9652], ["O", 0.981, 0.2667, 0.9479], ["O", 0.1712, 0.4103, 0.6931], ["O", 0.6349, 0.6056, 0.7812], ["Si", 0.9688, 0.0268, 0.5022], ["O", 0.3008, 0.2819, 0.461], ["O", 0.9251, 0.9014, 0.5241], ["O", 0.3133, 0.2655, 0.6497], ["O", 0.9442, 0.7635, 0.8736], ["Si", 0.2253, 0.2738, 0.6908], ["O", 0.4768, 0.1248, 0.9446], ["O", 0.8731, 0.614, 0.7567], ["Si", 0.6036, 0.7265, 0.8088], ["O", 0.1869, 0.7674, 0.6354], ["O", 0.7834, 0.9412, 0.8769], ["O", 0.7679, 0.0932, 0.8127], ["Si", 0.2101, 0.5423, 0.7132], ["O", 0.1587, 0.8905, 0.5665], ["Si", 0.3406, 0.7627, 0.8459], ["Si", 0.4601, 0.9544, 0.677], ["Si", 0.9562, 0.2737, 0.8983], ["Si", 0.0389, 0.0517, 0.6726], ["O", 0.0403, 0.6178, 0.5318], ["Si", 0.9333, 0.3894, 0.5767], ["Si", 0.2134, 0.5324, 0.8044], ["O", 0.4612, 0.5102, 0.8996], ["O", 0.593, 0.9111, 0.6913], ["Si", 0.2056, 0.0138, 0.5442], ["O", 0.4496, 0.9839, 0.6273], ["O", 0.4369, 0.3667, 0.5243], ["O", 0.7911, 0.634, 0.9171], ["O", 0.9039, 0.529, 0.5908], ["O", 0.2816, 0.6965, 0.5405], ["O", 0.6214, 0.6271, 0.4326], ["O", 0.2459, 0.1553, 0.8375], ["Si", 0.0882, 0.4871, 0.5133], ["O", 0.1335, 0.638, 0.9907], ["O", 0.4366, 0.4805, 0.455], ["Si", 0.093, 0.849, 0.6091], ["O", 0.4983, 0.9289, 0.9052], ["O", 0.8705, 0.1349, 0.506], ["O", 0.2955, 0.9598, 0.5088], ["O", 0.6942, 0.9165, 0.5231], ["O", 0.4539, 0.767, 0.9618], ["O", 0.1501, 0.6057, 0.4228], ["O", 0.2763, 0.5292, 0.7577], ["O", 0.1377, 0.7937, 0.469], ["Si", 0.386, 0.4185, 0.9254], ["Si", 0.6345, 0.3487, 0.7025], ["O", 0.5593, 0.2604, 0.7348], ["O", 0.0839, 0.6196, 0.7164], ["O", 0.7119, 0.724, 0.7145], ["O", 0.6925, 0.475, 0.7192], ["O", 0.0918, 0.0833, 0.5232], ["O", 0.0616, 0.3871, 0.5502], ["O", 0.2856, 0.0984, 0.5761], ["O", 0.9006, 0.1059, 0.666], ["O", 0.7314, 0.1739, 0.6081], ["Ge", 0.2804, 0.0377, 0.8029], ["Si", 0.5501, 0.9403, 0.5176], ["O", 0.0708, 0.9482, 0.706], ["Si", 0.0168, 0.6527, 0.7606], ["O", 0.6378, 0.1233, 0.8824], ["O", 0.2562, 0.652, 0.8295], ["O", 0.6298, 0.1865, 0.0014], ["Si", 0.2249, 0.2898, 0.8594], ["O", 0.6203, 0.3881, 0.5793], ["O", 0.7926, 0.444, 0.9663], ["O", 0.06, 0.7928, 0.7703]]}, "structure_after_r2scan": {"lattice_angstrom": [[10.88, 0.0, 0.0], [0.0, 10.88, 0.0], [0.0, 0.0, 32.387]], "sites_fractional": [["Si", 0.0264, 0.0398, 0.4132], ["Si", 0.2414, 0.2322, 0.4172], ["Si", 0.0364, 0.5145, 0.4216], ["Si", 0.2224, 0.7429, 0.4221], ["Si", 0.5374, 0.0209, 0.4232], ["Si", 0.7301, 0.2415, 0.4172], ["Si", 0.5093, 0.5393, 0.4161], ["Si", 0.7314, 0.724, 0.4215], ["Si", 0.1321, 0.3747, 0.377], ["Si", 0.385, 0.1184, 0.3805], ["Si", 0.1238, 0.8802, 0.3775], ["Si", 0.3685, 0.6423, 0.3748], ["Si", 0.618, 0.3845, 0.379], ["Si", 0.8756, 0.139, 0.3752], ["Si", 0.6319, 0.874, 0.3802], ["Si", 0.8799, 0.6191, 0.3822], ["Si", 0.004, 0.2566, 0.3342], ["Si", 0.2544, 0.0002, 0.3364], ["Si", 0.9981, 0.75, 0.3372], ["Si", 0.255, 0.503, 0.3351], ["Si", 0.5004, 0.251, 0.3367], ["Si", 0.7529, 0.0012, 0.3364], ["Si", 0.5038, 0.7561, 0.3353], ["Si", 0.753, 0.5003, 0.3371], ["Si", 0.125, 0.125, 0.2939], ["Si", 0.375, 0.375, 0.2939], ["Si", 0.125, 0.625, 0.2939], ["Si", 0.375, 0.875, 0.2939], ["Si", 0.625, 0.125, 0.2939], ["Si", 0.875, 0.375, 0.2939], ["Si", 0.625, 0.625, 0.2939], ["Si", 0.875, 0.875, 0.2939], ["Si", 0.0, 0.0, 0.2519], ["Si", 0.25, 0.25, 0.2519], ["Si", 0.0, 0.5, 0.2519], ["Si", 0.25, 0.75, 0.2519], ["Si", 0.5, 0.0, 0.2519], ["Si", 0.75, 0.25, 0.2519], ["Si", 0.5, 0.5, 0.2519], ["Si", 0.75, 0.75, 0.2519], ["Si", 0.125, 0.375, 0.21], ["Si", 0.375, 0.125, 0.21], ["Si", 0.125, 0.875, 0.21], ["Si", 0.375, 0.625, 0.21], ["Si", 0.625, 0.375, 0.21], ["Si", 0.875, 0.125, 0.21], ["Si", 0.625, 0.875, 0.21], ["Si", 0.875, 0.625, 0.21], ["Si", 0.0, 0.25, 0.168], ["Si", 0.25, 0.0, 0.168], ["Si", 0.0, 0.75, 0.168], ["Si", 0.25, 0.5, 0.168], ["Si", 0.5, 0.25, 0.168], ["Si", 0.75, 0.0, 0.168], ["Si", 0.5, 0.75, 0.168], ["Si", 0.75, 0.5, 0.168], ["Si", 0.125, 0.125, 0.126], ["Si", 0.375, 0.375, 0.126], ["Si", 0.125, 0.625, 0.126], ["Si", 0.375, 0.875, 0.126], ["Si", 0.625, 0.125, 0.126], ["Si", 0.875, 0.375, 0.126], ["Si", 0.625, 0.625, 0.126], ["Si", 0.875, 0.875, 0.126], ["Si", 0.998, 0.9994, 0.0835], ["Si", 0.2436, 0.2559, 0.0829], ["Si", 0.9993, 0.4967, 0.0829], ["Si", 0.2521, 0.7488, 0.0837], ["Si", 0.4923, 0.0037, 0.0838], ["Si", 0.7627, 0.244, 0.0863], ["Si", 0.4989, 0.4878, 0.0828], ["Si", 0.7472, 0.7585, 0.0838], ["Si", 0.1226, 0.376, 0.0364], ["Si", 0.3608, 0.1245, 0.0416], ["Si", 0.1229, 0.8751, 0.0424], ["Si", 0.3735, 0.6164, 0.0423], ["Si", 0.6388, 0.357, 0.0441], ["Si", 0.8826, 0.1297, 0.0388], ["Si", 0.6174, 0.8848, 0.0409], ["Si", 0.8707, 0.6265, 0.0443], ["Si", 0.029, 0.2221, 0.9935], ["Si", 0.2283, 0.01, 0.9988], ["Si", 0.0135, 0.7333, 0.0038], ["Si", 0.2248, 0.5299, 0.9969], ["Si", 0.4646, 0.2273, 0.9892], ["Si", 0.702, 0.0634, 0.0072], ["Si", 0.52, 0.7208, 0.0037], ["Si", 0.726, 0.5155, 0.0063], ["O", 0.303, 0.9031, 0.8256], ["Si", 0.3445, 0.4072, 0.4848], ["O", 0.0746, 0.2938, 0.8753], ["O", 0.7922, 0.7784, 0.4641], ["Si", 0.4266, 0.1777, 0.7374], ["O", 0.302, 0.6125, 0.6828], ["Si", 0.8431, 0.498, 0.925], ["Si", 0.31, 0.7359, 0.6552], ["Si", 0.6304, 0.2454, 0.576], ["O", 0.9565, 0.0089, 0.4562], ["O", 0.9159, 0.3125, 0.6167], ["O", 0.9684, 0.0578, 0.778], ["O", 0.5148, 0.052, 0.5515], ["O", 0.2292, 0.4834, 0.5033], ["Si", 0.8328, 0.0006, 0.7846], ["O", 0.3586, 0.8481, 0.6843], ["Si", 0.4268, 0.0782, 0.5897], ["O", 0.9831, 0.5614, 0.9261], ["O", 0.6863, 0.0468, 0.9575], ["Ge", 0.2701, 0.8086, 0.4947], ["O", 0.9539, 0.7841, 0.9597], ["O", 0.4881, 0.2174, 0.6021], ["O", 0.8535, 0.8729, 0.8091], ["O", 0.9734, 0.7666, 0.5981], ["Si", 0.4263, 0.3378, 0.6325], ["O", 0.3059, 0.3139, 0.9], ["Si", 0.9193, 0.6975, 0.9208], ["Si", 0.7584, 0.0885, 0.8645], ["Si", 0.4865, 0.4524, 0.561], ["O", 0.5943, 0.8429, 0.7761], ["O", 0.228, 0.4103, 0.8282], ["Si", 0.6629, 0.8616, 0.7318], ["Si", 0.9302, 0.6621, 0.5656], ["O", 0.7416, 0.2874, 0.679], ["Si", 0.8123, 0.8282, 0.8543], ["Si", 0.8046, 0.827, 0.5109], ["O", 0.6255, 0.6191, 0.9929], ["O", 0.13, 0.1143, 0.9824], ["O", 0.1159, 0.1799, 0.6818], ["O", 0.3539, 0.7665, 0.4505], ["O", 0.2936, 0.9447, 0.9588], ["O", 0.8075, 0.7104, 0.5421], ["O", 0.5246, 0.3805, 0.6659], ["Si", 0.8217, 0.225, 0.6427], ["O", 0.8262, 0.3642, 0.5405], ["O", 0.4983, 0.8256, 0.538], ["Si", 0.5735, 0.065, 0.9243], ["O", 0.852, 0.3875, 0.8923], ["O", 0.01, 0.4675, 0.4698], ["O", 0.8795, 0.1562, 0.8809], ["O", 0.3912, 0.4427, 0.6001], ["O", 0.3186, 0.7921, 0.8955], ["Si", 0.7863, 0.2563, 0.5089], ["Ge", 0.42, 0.7128, 0.5635], ["O", 0.6518, 0.2176, 0.5279], ["O", 0.4646, 0.7255, 0.8309], ["O", 0.056, 0.9832, 0.6309], ["O", 0.7703, 0.9628, 0.7409], ["O", 0.2589, 0.4955, 0.9501], ["Ge", 0.0878, 0.9575, 0.7618], ["O", 0.6375, 0.1309, 0.4314], ["O", 0.6959, 0.7416, 0.8465], ["O", 0.5099, 0.9754, 0.4709], ["Si", 0.3897, 0.862, 0.932], ["O", 0.3021, 0.2588, 0.7316], ["O", 0.419, 0.0851, 0.6982], ["O", 0.5145, 0.5912, 0.5502], ["O", 0.406, 0.7203, 0.617], ["O", 0.4102, 0.0973, 0.779], ["O", 0.1343, 0.1339, 0.4297], ["Si", 0.7231, 0.6036, 0.7438], ["O", 0.0584, 0.566, 0.7965], ["O", 0.7802, 0.2983, 0.4616], ["O", 0.4308, 0.3611, 0.973], ["O", 0.9728, 0.2625, 0.9489], ["O", 0.1647, 0.4174, 0.6954], ["O", 0.6337, 0.6086, 0.7837], ["Si", 0.9663, 0.0339, 0.5046], ["O", 0.2966, 0.2862, 0.4611], ["O", 0.9279, 0.9026, 0.5237], ["O", 0.3074, 0.2738, 0.6503], ["O", 0.9306, 0.7693, 0.8774], ["Si", 0.2188, 0.2813, 0.6907], ["O", 0.4721, 0.144, 0.9483], ["O", 0.8662, 0.6209, 0.7563], ["Si", 0.5957, 0.7294, 0.8101], ["O", 0.1754, 0.7696, 0.639], ["O", 0.77, 0.9473, 0.8802], ["O", 0.7529, 0.0915, 0.8141], ["Si", 0.205, 0.5495, 0.7147], ["O", 0.1622, 0.8928, 0.5696], ["Si", 0.3322, 0.7697, 0.8465], ["Si", 0.4551, 0.958, 0.6765], ["Si", 0.9487, 0.2745, 0.8994], ["Si", 0.031, 0.0606, 0.6725], ["O", 0.0361, 0.6241, 0.5322], ["Si", 0.9257, 0.3995, 0.5758], ["Si", 0.2033, 0.5406, 0.8063], ["O", 0.4715, 0.5021, 0.904], ["O", 0.5871, 0.92, 0.6937], ["Si", 0.2071, 0.0134, 0.5454], ["O", 0.4529, 0.9873, 0.6271], ["O", 0.4302, 0.3693, 0.5245], ["O", 0.78, 0.6345, 0.9192], ["O", 0.8977, 0.538, 0.5913], ["O", 0.2829, 0.7063, 0.537], ["O", 0.6208, 0.6278, 0.4343], ["O", 0.2412, 0.1626, 0.8379], ["Si", 0.0839, 0.4934, 0.5129], ["O", 0.1257, 0.6414, 0.9924], ["O", 0.4335, 0.4871, 0.4562], ["Si", 0.088, 0.852, 0.6102], ["O", 0.5006, 0.9423, 0.9113], ["O", 0.8726, 0.1409, 0.5171], ["O", 0.2998, 0.9612, 0.511], ["O", 0.6986, 0.9282, 0.5192], ["O", 0.454, 0.7644, 0.9618], ["O", 0.1517, 0.6082, 0.4251], ["O", 0.2679, 0.538, 0.7601], ["O", 0.1371, 0.8023, 0.4657], ["Si", 0.3764, 0.4251, 0.9274], ["Si", 0.6267, 0.3519, 0.7019], ["O", 0.5522, 0.261, 0.7339], ["O", 0.0798, 0.6285, 0.7179], ["O", 0.6989, 0.7251, 0.7153], ["O", 0.6832, 0.4764, 0.721], ["O", 0.094, 0.0829, 0.5245], ["O", 0.0549, 0.3947, 0.5504], ["O", 0.2863, 0.0996, 0.5772], ["O", 0.8936, 0.1147, 0.665], ["O", 0.7232, 0.1795, 0.6073], ["Ge", 0.2717, 0.0444, 0.8027], ["Si", 0.5527, 0.9471, 0.5173], ["O", 0.0591, 0.9623, 0.7083], ["Si", 0.0093, 0.6604, 0.7612], ["O", 0.631, 0.1358, 0.8847], ["O", 0.2426, 0.6594, 0.8329], ["O", 0.6113, 0.2232, 0.0102], ["Si", 0.2172, 0.2961, 0.8608], ["O", 0.612, 0.3921, 0.58], ["O", 0.7881, 0.4431, 0.9673], ["O", 0.052, 0.8011, 0.7718]]}, "definitions": "The barrier for holes is the channel's valence edge less the insulator's, and that for electrons is the insulator's conduction edge less the channel's. By our own rule, the glass's valence edge passes over one filled level for every 20 anions, which in oxides usually puts it 0.2 to 0.7 eV under the highest, and with nitrogen can put it further. Its conduction edge passes over up to as many empty levels that are spread over fewer than ten atoms.", "notes_on_the_results": {"why_null": "Most of this design's stacks have no gap, so charge can cross their interfaces and pin the line-up. The mean barriers are left null, as are those of each stack with no gap."}, "run_times": ["r²SCAN and HSE06 on the channel's crystal in our DFT code (8 atoms): 26 s on 16 vCPUs (Intel Xeon).", "melt, quench and vibrations of the glass with PET-MAD, 6 runs (117 atoms): 914 to 1,904 s each on 4 vCPUs (AMD EPYC, Intel Xeon).", "r²SCAN relaxation of the glass in our DFT code, 6 runs (117 atoms): 102 to 720 s each on 16 vCPUs (AMD EPYC, Intel Xeon).", "levels of the glass in our DFT code, once with HSE06 and twice with dielectric-dependent PBE0, 6 runs (117 atoms): 226 to 558 s each on 16 vCPUs (AMD EPYC, Intel Xeon).", "melt and quench of the insulator on the channel with PET-MAD, 10 runs (230 atoms): 551 to 1,317 s each on 16 vCPUs (AMD EPYC, Intel Xeon).", "r²SCAN relaxation of the stack in our DFT code, 10 runs (230 atoms): 90 to 195 s each on 16 vCPUs (AMD EPYC, Intel Xeon)."]}